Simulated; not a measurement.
{"property": "binding energies and charge levels of a defect pair", "host": "wurtzite GaN", "formula": "GaN", "space_group": "P6_3mc", "defect": "Si on a site of Ga next to a vacancy of N", "symbol": "Si_Ga–v_N", "method": "The defects' values and the gaps are calculated by DFT, and not measured. The main ones are the hybrid HSE06's, with r²SCAN's beside them where those were obtained. The program is the DFT code, a plane-wave PAW code, at 420 eV, with one mean-value k-point in each supercell. In every functional the cell is held at r²SCAN's lattice, and the host's sites and the distances between them are r²SCAN's. At each charge r²SCAN relaxed many starts in the small cell (sites, bonds made or broken, spins and random moves), and the best of those in the main cell. HSE06 then relaxed the best few at the charges that might be stable, with further starts where a carrier might settle on one atom. Charged cells have Kumagai and Oba's correction (Phys. Rev. B 89, 195205), by our own code, with the static permittivity. Band edges are the perfect crystal's in the same functional, a hybrid's from a coarse mesh plus r²SCAN's change to a fine one, and they aren't shifted to the measured gap. As a check of the size, r²SCAN's lowest structures were relaxed again in the large cell. There is no spin–orbit coupling, dispersion term or vibrational energy. Each run's spin is collinear and fixed. Open shells with no net spin were tried only on dangling bonds in a covalent crystal, or where some moments had turned over by themselves. Holes on separate anions were mostly tried only with parallel spins, so their net spin is undecided.", "known_error": "Against 60 measured levels of pairs, most of them in Si and none a deep one in an oxide, this method's HSE06 missed by 0.09 eV on average and by at most 0.42, so close levels or spins may be in the wrong order, and 14 of the 60 came out metastable or at or beyond a band's edge. Against 18 measured binding energies HSE06 missed by 0.21 eV on average and by at most 0.74, nearly always binding too strongly. Other functionals' values weren't checked against measurements. Levels in wide-gap oxides and nitrides are probably less sure, since they move with the share of exact exchange. The large cell moved about 95% of r²SCAN's levels and bindings by 0.09 eV or less, though it tends to move a layered host's further. Searching 61 defects again, with three times the random moves, found a lower state in HSE06 for 5 of them, by 0.2 to 0.5 eV, and at 7 of 183 stable charges.", "definitions": "The two parts are nearest neighbours of their kinds of site, and an interstitial lies beside its partner or on an atom beside it. A binding energy is the separate parts' energy less the pair's, so it's positive where they attract. At a fixed charge the parts share it in the cheapest way that their counted states allow, which may leave a hole (h⁺) or an electron (e⁻) to the crystal. At a given Fermi level each has its own stable charge, and electrons come and go at that level. A neutral defect is the lowest of its neutral state and its charged ones with their carriers given to the crystal, at the band's edge or self-trapped. Each charge has the lowest sites, shape and spin that were found for it, so a level may join states on unlike sites. Levels are thermodynamic. Stable charges, structures and unlabelled values are HSE06's. A level at or just beyond an edge is of a localised state, and may lie inside the real gap, above all where HSE06's is too narrow. Another functional's values are for the same charges, from its own valence band, and may lie outside its own gap. They're left out where no such state was obtained in it, or its lowest isn't counted. A state isn't counted if a carrier has over 30% of its weight spread on the far half of the atoms, so shallow, hydrogen-like levels are missing, and such a donor or acceptor shows as charged across the gap. Nor is one in which the host breaks down at an extreme charge, by joining its anions with more holes than the parts bring or by further atoms leaving their sites, though most that have a milder charge's shape do count, as do most pairs with v_O at +2. Such states weren't searched in full. A state's energy is its cell's less the perfect cell's, with its electrons exchanged at the valence band's top and no reservoir for its atoms. Its nearest atoms are in Å from its middle. An atom's moment is the spin in its share of the cell, which can be a neighbour's dangling bond's. A small v is a vacancy.", "notes_with_values_in_HSE06_unless_they_name_another_method": ["Some of these results are doubtful; see the notes after them."], "band_gap_eV": {"HSE06": 3.2, "r2SCAN": 2.35}, "binding_energies": {"at_fixed_charge": [{"reaction": "Si_Ga(+1) + v_N(+3) → Si_Ga–v_N(+4)", "binding_eV": {"HSE06": -1.47, "r2SCAN": -1.53, "r2SCAN_in_the_large_cell": -1.56}}, {"reaction": "Si_Ga(+1) + v_N(+1) → Si_Ga–v_N(+2)", "binding_eV": {"HSE06": -1.35, "r2SCAN": -1.31, "r2SCAN_in_the_large_cell": -1.32}}, {"reaction": "Si_Ga(+1) + v_N(0) → Si_Ga–v_N(+1)", "binding_eV": {"HSE06": -0.54, "r2SCAN": -0.56, "r2SCAN_in_the_large_cell": -0.53}}, {"reaction": "Si_Ga(+1) + v_N(-1) → Si_Ga–v_N(0)", "binding_eV": {"HSE06": -0.15, "r2SCAN": -0.19, "r2SCAN_in_the_large_cell": -0.17}}], "by_fermi_level_in_HSE06": [{"fermi_level": "the valence band's top", "reaction": "Si_Ga(+1) + v_N(+3) → Si_Ga–v_N(+4)", "binding_eV": {"HSE06": -1.47}}, {"fermi_level": "mid-gap", "reaction": "Si_Ga(+1) + v_N(+1) → Si_Ga–v_N(+2)", "binding_eV": {"HSE06": -1.35}}, {"fermi_level": "the conduction band's bottom", "reaction": "Si_Ga(+1) + v_N(0) + e⁻ → Si_Ga–v_N(0)", "binding_eV": {"HSE06": -0.14}}], "between_neutral_defects_in_HSE06": {"binding_eV": {"HSE06": -0.14}, "with_their_carriers_in_the_crystal": ["Si_Ga(+1)"]}, "further_apart_in_r2SCAN": {"charge": 4, "about": "Some pairings beyond nearest neighbours, on the nearest pair's kinds of site, each relaxed once at its spin, with no search. A negative energy means that it's bound more strongly.", "pairings": [{"sites_apart_Å": 3.23, "energy_above_the_nearest_pair_eV": {"r2SCAN": -0.34}}, {"sites_apart_Å": 3.73, "energy_above_the_nearest_pair_eV": {"r2SCAN": -0.53}}, {"sites_apart_Å": 3.74, "energy_above_the_nearest_pair_eV": {"r2SCAN": -0.57}}, {"sites_apart_Å": 4.54, "energy_above_the_nearest_pair_eV": {"r2SCAN": -0.67}}, {"sites_apart_Å": 4.54, "energy_above_the_nearest_pair_eV": {"r2SCAN": -0.66}}]}}, "stable_charges_in_HSE06": [4, 2, 1, 0], "charge_transition_levels": [{"transition": "(+4/+2)", "above_valence_band_eV": {"HSE06": 0.37, "r2SCAN": -0.25, "r2SCAN_in_the_large_cell": -0.25}, "below_conduction_band_in_HSE06_eV": 2.83}, {"transition": "(+2/+1)", "above_valence_band_eV": {"HSE06": 2.28, "r2SCAN": 1.67, "r2SCAN_in_the_large_cell": 1.63}, "below_conduction_band_in_HSE06_eV": 0.92}, {"transition": "(+1/0)", "above_valence_band_eV": {"HSE06": 2.79, "r2SCAN": 2.24, "r2SCAN_in_the_large_cell": 2.25}, "below_conduction_band_in_HSE06_eV": 0.4}], "levels_of_metastable_charges_between": [{"transition": "(+4/+3)", "above_valence_band_eV": {"HSE06": 0.5, "r2SCAN": -0.11}, "below_conduction_band_in_HSE06_eV": 2.69}, {"transition": "(+3/+2)", "above_valence_band_eV": {"HSE06": 0.23, "r2SCAN": -0.38}, "below_conduction_band_in_HSE06_eV": 2.96}], "parts_alone": {"Si_Ga": {"stable_charges_in_HSE06": [1], "charge_transition_levels": []}, "v_N": {"stable_charges_in_HSE06": [3, 1, 0], "charge_transition_levels": [{"transition": "(+3/+1)", "above_valence_band_eV": {"HSE06": 0.43, "r2SCAN": -0.14, "r2SCAN_in_the_large_cell": -0.13}, "below_conduction_band_in_HSE06_eV": 2.77}, {"transition": "(+1/0)", "above_valence_band_eV": {"HSE06": 3.09, "r2SCAN": 2.42, "r2SCAN_in_the_large_cell": 2.42}, "below_conduction_band_in_HSE06_eV": 0.11}], "levels_of_metastable_charges_between": [{"transition": "(+3/+2)", "above_valence_band_eV": {"HSE06": 0.47, "r2SCAN": -0.13, "r2SCAN_in_the_large_cell": -0.11}, "below_conduction_band_in_HSE06_eV": 2.73}, {"transition": "(+2/+1)", "above_valence_band_eV": {"HSE06": 0.38, "r2SCAN": -0.15, "r2SCAN_in_the_large_cell": -0.14}, "below_conduction_band_in_HSE06_eV": 2.81}], "levels_at_or_just_beyond_an_edge_in_HSE06": [{"transition": "(0/-1)", "above_valence_band_eV": {"HSE06": 3.19, "r2SCAN": 2.61, "r2SCAN_in_the_large_cell": 2.61}, "below_conduction_band_in_HSE06_eV": 0.01}]}}, "states": [{"method": "HSE06", "charge": 4, "stable_for_fermi_levels_eV": [0.0, 0.37], "net_spin_μB": 0, "structure": "One Si lies 0.93 Å from a 4-fold site of Ga, with 4 N at 1.75 to 1.88 Å and 3 Ga at 2.63 Å. A 4-fold site of N is empty, 2.88 Å from the Si.", "energy_eV": {"HSE06": 3529.32}, "of_which_Kumagai_Oba_correction_eV": 2.057, "nearest_atoms": ["Si 0.00 0.00 -1.44", "N -1.49 -0.86 -1.15", "N 1.49 -0.86 -1.15", "N 0.00 1.72 -1.15", "N 0.00 0.00 -3.32", "Ga 0.00 2.22 2.22", "Ga -1.93 -1.11 2.22", "Ga 1.93 -1.11 2.22", "Ga 1.71 -0.98 -3.18", "Ga 0.00 1.97 -3.19", "Ga -1.71 -0.98 -3.19"], "next_state_found": {"method": "HSE06", "higher_by_eV": {"HSE06": 0.57}, "net_spin_μB": 0, "structure": "One Si lies 0.51 Å from a 4-fold site of Ga, with 3 N at 1.69 to 1.70 Å. A 4-fold site of N is empty, 2.46 Å from the Si."}}, {"method": "HSE06", "charge": 3, "stable_for_fermi_levels_eV": null, "net_spin_μB": 1, "structure": "One Si lies 0.92 Å from a 4-fold site of Ga, with 4 N at 1.75 to 1.90 Å and 3 Ga at 2.64 Å. A 4-fold site of N is empty, 2.88 Å from the Si. Its largest moments, in μB, are 0.20 on Ga, 0.20 on Ga and 0.20 on Ga.", "energy_eV": {"HSE06": 3529.825}, "of_which_Kumagai_Oba_correction_eV": 1.103}, {"method": "HSE06", "charge": 2, "stable_for_fermi_levels_eV": [0.37, 2.28], "net_spin_μB": 0, "structure": "One Si lies on a 4-fold site of Ga, with 3 N at 1.74 to 1.75 Å. A 4-fold site of N is empty, 2.09 Å from the Si.", "energy_eV": {"HSE06": 3530.057}, "of_which_Kumagai_Oba_correction_eV": 0.497, "nearest_atoms": ["Si 0.00 0.00 -1.05", "N 1.46 -0.84 -1.50", "N -1.46 -0.84 -1.50", "N 0.00 1.68 -1.50", "Ga -1.62 -0.94 1.70", "Ga 1.62 -0.94 1.70", "Ga 0.00 1.89 1.70"], "next_state_found": {"method": "HSE06", "higher_by_eV": {"HSE06": 0.17}, "net_spin_μB": 0, "structure": "One Si lies 0.93 Å from a 4-fold site of Ga, with 4 N at 1.74 to 1.92 Å and 3 Ga at 2.64 Å. A 4-fold site of N is empty, 2.88 Å from the Si."}}, {"method": "HSE06", "charge": 1, "stable_for_fermi_levels_eV": [2.28, 2.79], "net_spin_μB": 1, "structure": "One Si lies on a 4-fold site of Ga, with 3 N at 1.78 Å. A 4-fold site of N is empty, 2.10 Å from the Si. Its largest moments, in μB, are 0.44 on Si.", "energy_eV": {"HSE06": 3532.335}, "of_which_Kumagai_Oba_correction_eV": 0.089, "nearest_atoms": ["Si 0.00 0.00 -1.05", "N 1.47 -0.85 -1.57", "N -1.47 -0.85 -1.58", "N 0.00 1.70 -1.57", "Ga -1.51 -0.87 1.73", "Ga 0.00 1.75 1.74", "Ga 1.51 -0.87 1.74"], "next_state_found": {"method": "HSE06", "higher_by_eV": {"HSE06": 0.07}, "net_spin_μB": 1, "structure": "One Si lies on a 4-fold site of Ga, with 3 N at 1.78 to 1.79 Å. A 4-fold site of N is empty, 2.08 Å from the Si. Its largest moments, in μB, are 0.43 on Si."}}, {"method": "HSE06", "charge": 0, "stable_for_fermi_levels_eV": [2.79, 3.2], "net_spin_μB": 0, "structure": "One Si lies on a 4-fold site of Ga, with 3 N at 1.78 to 1.83 Å. A 4-fold site of N is empty, 1.98 Å from the Si.", "energy_eV": {"HSE06": 3535.129}, "of_which_Kumagai_Oba_correction_eV": 0, "nearest_atoms": ["Si 0.10 -0.06 -0.99", "Ga 1.36 -0.79 1.38", "N 1.49 -0.86 -1.74", "Ga -1.62 -0.63 1.73", "N -1.49 -0.79 -1.55", "N -0.07 1.68 -1.55", "Ga -0.26 1.73 1.73"], "next_state_found": {"method": "HSE06", "higher_by_eV": {"HSE06": 0.07}, "net_spin_μB": 0, "structure": "One Si lies on a 4-fold site of Ga, with 3 N at 1.79 to 1.88 Å. A 4-fold site of N is empty, 1.95 Å from the Si."}}, {"method": "HSE06", "charge": -1, "stable_for_fermi_levels_eV": null, "net_spin_μB": 1, "structure": "One Si lies on a 4-fold site of Ga, with 3 N at 1.83 to 1.86 Å. A 4-fold site of N is empty, 1.94 Å from the Si. Of the host's other atoms, these have drawn together: Ga–Ga from 3.18 to 2.60 Å. Its largest moments, in μB, are 0.26 on Ga and 0.13 on Si.", "energy_eV": {"HSE06": 3538.778}, "of_which_Kumagai_Oba_correction_eV": 0.226}], "search": {"charges_tried": [-2, -1, 0, 1, 2, 3, 4, 5, 6], "r2SCAN_relaxations_in_the_small_cell": 439, "r2SCAN_relaxations_in_the_main_cell": 45, "HSE06_relaxations": 19}, "host_crystal": {"lattice": "relaxed in r²SCAN", "primitive_cell_Å": ["3.1830 0.0000 0.0000", "-1.5915 2.7566 0.0000", "0.0000 0.0000 5.1833"], "atoms_Å": ["Ga 0.0000 1.8377 0.0001", "Ga 1.5915 0.9189 2.5917", "N 0.0000 1.8377 1.9530", "N 1.5915 0.9189 4.5447"], "static_permittivity_in_r2SCAN_xx_yy_zz": [9.6, 9.6, 10.6], "supercells": {"small": {"atoms": 72, "nearest_image_Å": 9.9}, "main": {"atoms": 156, "nearest_image_Å": 12.6, "matrix": [[3, -1, 1], [-2, -3, 2], [1, -2, -2]], "k_point": [0.23, 0.27, 0.25]}, "large": {"atoms": 312, "nearest_image_Å": 16.4}}}, "notes_on_the_results": {"notes_with_values_in_HSE06_unless_they_name_another_method": ["Si_Ga–v_N(+4) fits a point charge poorly, so its correction may be off by 0.2 eV, by a rough estimate."]}, "run_times": ["search of many r²SCAN relaxations, four at a time, in the small cell, 14 runs (71 to 72 atoms): 704 to 1,413 s each on 16 vCPUs (AMD EPYC, Intel Xeon).", "r²SCAN relaxation, in the main cell, 51 runs: 48 to 416 s each on 8 vCPUs (AMD EPYC, Intel Xeon).", "HSE06 band edges, in the primitive cell (4 atoms): 11 s on 32 vCPUs (AMD EPYC).", "r²SCAN band edges, in the primitive cell, 2 runs (4 atoms): 6 to 9 s each on 32 vCPUs (AMD EPYC).", "HSE06 relaxation, in the main cell, 20 runs: 6 to 21 s each on one H100.", "r²SCAN relaxation, in the large cell: 58 s on 32 vCPUs (AMD EPYC).", "r²SCAN relaxation, in the large cell, 4 runs: 6 to 8 s each on one H100."]}